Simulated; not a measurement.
{"formula": "Fe(BC4N4)2·2H2O", "space_group": "I-42d", "property": "band gap", "method": {"name": "HSE06, without phonons or spin–orbit coupling", "program": "dft", "known_error": "In our tests on 44 magnetic insulators of 3d metals, HSE06 missed the measured gap, mostly an edge of absorption, by 0.7 eV on average, and was usually too wide."}, "notes": ["The least direct gap is taken within one spin.", "HSE06's band edges were sought on its k-mesh, at points where the ground state's bands lie at or near their edges, and where its own levels pointed to a narrower gap. So a place that symmetry doesn't fix is usually taken from those bands, and is only rough.", "Excitations within a partly filled d shell can absorb light far below this gap.", "Coordinates of k are in the reciprocal axes of the conventional cell.", "The remaining notes are on the crystal's structure and ground state.", "r²SCAN+rVV10 can choose the wrong magnetic order, or give one to a crystal that really has none."], "caution": "The crystal's structure or ground state is in some doubt; see the notes after the results.", "values": {"band_gap_eV": 3.51, "gap_type": "indirect", "valence_top_at": "Γ", "conduction_bottom_at": "zone-boundary point k = (1, 0, 0)", "least_direct_gap_eV": 3.58, "least_direct_gap_at": "near k = (0, 0, 0.69)"}, "structure": {"cell": {"a": 12.153, "c": 9.114}, "sites": [["Fe", "4a", 0, 0, 0], ["B", "8d", 0.2874, 0.25, 0.125], ["C", "16e", 0.1395, 0.1971, 0.5], ["C", "16e", 0.158, 0.7088, 0.3098], ["O", "8c", 0, 0, 0.2244], ["N", "16e", 0.0895, 0.1557, 0.4081], ["N", "16e", 0.0954, 0.6451, 0.2679], ["H", "16e", 0.0317, 0.0575, 0.2872]], "relaxed_in": "r²SCAN+rVV10", "starting_structure": "a calculated one from the Open Quantum Materials Database"}, "ground_state": {"method": "r²SCAN+rVV10", "program": "dft", "energy_above_hull_meV_per_atom": 470, "band_gap_eV": 1.23, "magnetic_order": "ferromagnetic", "kind_of_order_is_decided_in_this_method": false}, "notes_on_the_results": {"notes": ["Both edges belong to the minority spin.", "The remaining notes are on the crystal's structure and ground state.", "The magnetic order is undecided, since the lowest states are too close to rank with confidence."]}, "run_times": {"this_property": ["HSE06 single point with band energies (50 atoms, 3×3×3 k-mesh, bands at 6 k-points, spin-polarised): 90 s on 32 vCPUs (AMD EPYC)."]}}